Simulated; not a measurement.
{"formula": "Mn2Os(CN)6", "space_group": "P-31m", "property": "Mössbauer parameters", "of": {"nucleus": "189Os"}, "method": {"name": "r²SCAN", "program": "dft", "known_error": "These runs use the DFT code's usual PAW data, as the ground state did."}, "notes": ["The parameters are for atoms at rest. Velocities are for the γ ray of 36.2 keV. The coupling is eQVzz, for the ground level's tabulated quadrupole moment Q of +860 mb (Stone, IAEA, INDC(NDS)-0833, 2021).", "The hyperfine field rests on the calculated magnetic order, leaves out its orbital and dipolar parts, which can be as large, and isn't given as a value. It has hardly been tested at this nucleus, and may be several times off.", "The isomer shift is against a source of ¹⁸⁹Ir, from the density at the nucleus by a straight line that is fitted to the measured shifts of 5 sites. So few sites, none of them in an alloy, make the known error itself unsure, and three of them are complex ions, which we calculated in salts of our own choice. We haven't compared this nucleus's calculated couplings with measured ones.", "Spin–orbit coupling is left out, which can move the gradients at and beside Os. In our tests it moved some heavy elements' by next to nothing, and Bi's in Bi₂Se₃ by over half.", "The gradients are those of the magnetic state, whose order, uneven filling of the orbitals or slight distortion can give a site a gradient or an asymmetry that the structure's symmetry forbids.", "The remaining notes are on the crystal's structure and ground state.", "r²SCAN can choose the wrong magnetic order, or give one to a crystal that really has none."], "caution": "The crystal's structure or ground state is in some doubt; see the notes after the results.", "structure": {"cell": {"a": 6.053, "c": 6.707}, "sites": [["Mn", "2c", "1/3", "2/3", 0], ["Os", "1b", 0, 0, 0.5], ["C", "6k", 0.2582, 0, 0.313], ["N", "6k", 0.3916, 0, 0.1856]], "relaxed_in": "r²SCAN", "starting_structure": "a calculated one from the Open Quantum Materials Database"}, "values": {"sites": {"Os": {"isomer_shift_mm_per_s": -0.16, "quadrupole_coupling_mm_per_s": -6.57, "Vzz_1e21_V_per_m2": -9.23, "asymmetry": 0, "Vzz_axis": "along c", "contact_hyperfine_field_T": null}}}, "ground_state": {"method": "r²SCAN", "program": "dft", "energy_above_hull_meV_per_atom": 130, "magnetic_order": "antiferromagnetic"}, "notes_on_the_results": {"notes": ["At Os the calculation gives a contact hyperfine field of zero.", "By Löwdin's projections in the DFT code, Os's d orbitals hold 6.71 electrons, and dxy + dx²−y² − (dxz + dyz)/2 − dz² is +0.03, with z along the axis of Vzz. These counts move charge from anions to cations, so they compare only between sites with like neighbours, and to about 0.03 electron. A positive imbalance makes Vzz more positive, but uneven p orbitals, which aren't counted, often outweigh it.", "The remaining notes are on the crystal's structure and ground state.", "Without a U, the gap in r²SCAN of a compound with moments on an open d shell can be several times too narrow."]}, "run_times": {"this_property": ["r²SCAN single point with electric field gradients (30 atoms, 96 k-points, spin-polarised): 92 s on 4 vCPUs (Intel Xeon).", "r²SCAN single point (30 atoms, 96 k-points, spin-polarised): 17 s on 16 vCPUs (AMD EPYC).", "Together these used 11 vCPU-minutes."]}}